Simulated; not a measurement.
{"formula": "Ba4AgCuO6", "space_group": "Cmcm", "property": "band gap under pressure", "method": {"name": "r²SCAN, from cells of slightly less and more volume with the shape and atoms relaxed, at 0 K", "program": "dft", "known_error": "In our tests of r²SCAN on nine mostly stiff crystals without moments, the gap's dE/d ln V was on average 1.0 eV from the measured one and its dE/dP 7 meV per GPa, though a soft crystal's error per GPa can be many times that."}, "notes": ["The remaining notes are on the crystal's structure and ground state.", "The gap in r²SCAN is typically 20 to 30% too narrow, by our tests."], "caution": "Some of these results are doubtful; see the notes after them.", "values": {"gap_slope_with_pressure_meV_per_GPa": -12.4, "gap_slope_with_log_volume_eV": 1.0, "least_direct_gap_slope_with_log_volume_eV": 0.62, "hydrostatic_bulk_modulus_GPa": 80.2}, "structure": {"cell": {"a": 13.126, "b": 5.708, "c": 11.317}, "sites": [["Ag", "4c", 0, 0.4267, 0.25], ["Ba", "8e", 0.3529, 0, 0], ["Ba", "8g", 0.1434, 0.9415, 0.25], ["Cu", "4a", 0, 0, 0], ["O", "8e", 0.1445, 0, 0], ["O", "8f", 0, 0.2509, 0.6015], ["O", "8g", 0.1599, 0.4194, 0.25]], "relaxed_in": "r²SCAN", "starting_structure": "a guess, made by putting other elements into another crystal's structure, and relaxing or resizing it with learned potentials"}, "ground_state": {"method": "r²SCAN", "program": "dft", "energy_above_hull_meV_per_atom": 0, "band_gap_eV": 1.41, "magnetic_order": "none"}, "notes_on_the_results": {"notes": ["With 2% less and more volume (steps of 0.02 in ln V), and the shape and atoms relaxed, the pressure changes by +1.68 and −1.53 GPa, which is a bulk modulus of 80.2 GPa. Each 1% of volume changes a by 0.19%, b by 0.38% and c by 0.44%.", "The r²SCAN gap changes by −19 meV when squeezed and by +21 meV when stretched, so dE/d ln V is 1.00 eV and dE/dP is −12.4 meV per GPa.", "The least direct gap changes by −12 meV when squeezed and by +13 meV when stretched, so its dE/d ln V is 0.62 eV and its dE/dP is −7.8 meV per GPa.", "A slope of under 1 eV in the volume is within the method's error, so even its sign is unsure."]}, "run_times": {"this_property": ["r²SCAN relaxation in a fixed cell, 6 runs (24 atoms, 120 k-points): from 19 s (2 steps) to 30 s (4 steps) on 16 vCPUs (AMD EPYC), summing to 2.4 min.", "r²SCAN single point with band energies, 3 runs (24 atoms, 24 k-points): from 10 s (bands at 27 k-points) to 11 s (bands at 25 k-points) on 16 vCPUs (AMD EPYC), summing to 32 s.", "Together these used 47 vCPU-minutes."]}}